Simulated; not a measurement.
{"formula": "BiMg2SbO6", "space_group": "R3", "property": "Raman spectrum", "method": {"name": "harmonic modes at Γ, from force constants, Born charges and Raman tensors by perturbation theory in r²SCAN, with Placzek's formula for a powder's areas at 532 nm and 300 K, off resonance", "program": "The DFT code, with our own scripts for the modes, their symmetries and their areas", "known_error": "In our tests on 40 insulators, half of 110 measured Raman lines were met within 1.4%, and nine in ten within 7%; the line of largest area was the one that is measured strongest in 8 of 10 crystals (whose spectra we took from memory), and no efficiency was set against a measured one."}, "notes": ["Strongest means of largest area. Widths aren't calculated, and a narrow line may stand taller.", "Only a few kinds of bond are examined in naming a mode's motion, so it may also stretch others.", "The vibrations are calculated without spin–orbit coupling, which can shift them with such heavy atoms.", "Stability away from Γ wasn't calculated.", "The remaining notes are on the crystal's structure and ground state.", "With spin–orbit coupling a gap in r²SCAN is usually too narrow, so it needn't be nearer the real one than the gap without."], "caution": "Some of these results are doubtful; see the notes after them.", "structure": {"cell": {"a": 5.369, "c": 14.557}, "sites": [["Bi", "3a", 0, 0, 0], ["Mg", "3a", 0, 0, 0.2142], ["Mg", "3a", 0, 0, 0.7261], ["Sb", "3a", 0, 0, 0.5196], ["O", "9b", 0.0004, 0.344, 0.7901], ["O", "9b", 0.0754, 0.7097, 0.2788]], "relaxed_in": "r²SCAN", "starting_structure": "a calculated one from the Alexandria database"}, "values": {"lines_allowed_by_symmetry": 18, "strongest_line_cm-1": 668, "strongest_line_percent_of_area": 21, "strongest_line_efficiency_1e-9_per_cm_per_sr": 170, "total_efficiency_1e-9_per_cm_per_sr": 790, "lines": [{"frequency_cm-1": 122, "symmetry": "A", "area_percent_of_strongest": 4, "kinetic_energy_and_motion": "Bi 52%, Sb 21%, O 18%"}, {"frequency_cm-1": 137, "symmetry": "E", "area_percent_of_strongest": 41, "kinetic_energy_and_motion": "Bi 53%, Sb 23%, O 19%"}, {"frequency_cm-1": 244, "symmetry": "E", "area_percent_of_strongest": 9, "kinetic_energy_and_motion": "O 73%, Mg 25%; stretches Mg–O"}, {"frequency_cm-1": 248, "symmetry": "A", "area_percent_of_strongest": 7, "kinetic_energy_and_motion": "Mg 50%, O 28%, Sb 20%"}, {"frequency_cm-1": 267, "symmetry": "E", "area_percent_of_strongest": 19, "kinetic_energy_and_motion": "O 82%"}, {"frequency_cm-1": 281, "symmetry": "A", "area_percent_of_strongest": 73, "kinetic_energy_and_motion": "Mg 70%, O 25%; stretches Mg–O"}, {"frequency_cm-1": 301, "symmetry": "E", "area_percent_of_strongest": 8, "kinetic_energy_and_motion": "Mg 54%, Sb 23%, O 21%"}, {"frequency_cm-1": 309, "symmetry": "A", "area_percent_of_strongest": 26, "kinetic_energy_and_motion": "O 83%, Mg 15%"}, {"frequency_cm-1": 362, "symmetry": "E", "area_percent_of_strongest": 23, "kinetic_energy_and_motion": "O 50%, Mg 37%; stretches Mg–O"}, {"frequency_cm-1": 380, "symmetry": "A", "area_percent_of_strongest": 65, "kinetic_energy_and_motion": "O 50%, Mg 31%, Sb 17%"}, {"frequency_cm-1": 396, "symmetry": "E", "area_percent_of_strongest": 19, "kinetic_energy_and_motion": "O 52%, Mg 43%; stretches Mg–O"}, {"frequency_cm-1": 401, "symmetry": "A", "area_percent_of_strongest": 32, "kinetic_energy_and_motion": "O 93%; stretches Mg–O"}, {"frequency_cm-1": 473, "symmetry": "E", "area_percent_of_strongest": 12, "kinetic_energy_and_motion": "O 87%; stretches Sb–O and Mg–O"}, {"frequency_cm-1": 490, "symmetry": "A", "area_percent_of_strongest": 17, "kinetic_energy_and_motion": "O 87%"}, {"frequency_cm-1": 511, "symmetry": "E", "area_percent_of_strongest": 2, "kinetic_energy_and_motion": "O 98%"}, {"frequency_cm-1": 586, "symmetry": "E", "area_percent_of_strongest": 14, "kinetic_energy_and_motion": "O 96%; stretches Sb–O and Mg–O"}, {"frequency_cm-1": 587, "symmetry": "A", "area_percent_of_strongest": 7, "kinetic_energy_and_motion": "O 96%; stretches Mg–O and Sb–O"}, {"frequency_cm-1": 668, "symmetry": "A", "area_percent_of_strongest": 100, "kinetic_energy_and_motion": "O 100%; stretches Sb–O"}], "optical_modes_by_where_symmetry_allows_them": {"Raman and infrared": "9A + 9E"}, "mean_electronic_permittivity": 4.44}, "ground_state": {"method": "r²SCAN", "program": "dft", "energy_above_hull_meV_per_atom": 48, "magnetic_order": "none"}, "notes_on_the_results": {"notes": ["The line at 281 cm⁻¹ is 73% as strong as the strongest, so the calculation's error could make them change places.", "In the vibration at 668 cm⁻¹, with the largest move of an atom taken as 0.1 Å, the first-order changes of length include +0.07 to +0.10 Å for Sb–O (1.99 to 2.03 Å long, and changing most at 2.03), −0.06 to +0.01 Å for Mg–O (2.03 to 2.25 Å long, and changing most at 2.07) and −0.07 to −0.05 Å for Bi–O (2.26 to 2.52 Å long, and changing most at 2.26).", "For the three strongest lines, the sites with at least 15% of the kinetic energy are: O2 (62%) and O1 (38%) in the A line at 668 cm⁻¹; Mg2 (62%) and O2 (24%) in the A line at 281 cm⁻¹; O1 (29%), O2 (21%), Mg1 (19%) and Sb (17%) in the A line at 380 cm⁻¹. An element's sites are numbered in the structure's order.", "Polar modes are given at their transverse frequencies, with only the Raman area that is scattered within about 15 cm⁻¹ of those. Their longitudinal and oblique waves scatter at other frequencies, up to 685 cm⁻¹, and are left out of the lines, the total and the shares.", "The remaining notes are on the crystal's structure and ground state.", "Without spin–orbit coupling, a wide gap in r²SCAN of an oxide of Bi is typically within about 10% of the measured edge of absorption."]}, "run_times": {"this_property": ["r²SCAN DFPT Γ-point phonons, permittivity and Born charges with their ground state (10 atoms, 98 k-points, further k-points of its own for the field's response): 15 s on 16 vCPUs (AMD EPYC).", "r²SCAN DFPT Raman tensors and χ⁽²⁾ with their ground state (10 atoms, 3×3×3 k-mesh, 4×4×4 k-mesh for the density and further k-points of its own for the field's response): 60 s on 16 vCPUs (Intel Xeon).", "Together these used 20 vCPU-minutes."]}}